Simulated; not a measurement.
{"formula": "Ca3Zr2O7", "space_group": "Cmcm", "property": "infrared spectrum", "method": {"name": "r²SCAN, from the harmonic vibrations at Γ and the Born charges", "program": "dft", "known_error": "In our tests of r²SCAN on 200 measured infrared and Raman lines of 41 crystals, half of the frequencies were within 1.6% and nine in ten within 7%, soft ones worst, but no intensity was compared with a measurement."}, "notes": ["By symmetry, the optical modes are 10Ag + 12B1g + 7B2g + 7B3g, seen in Raman spectra alone; 8B1u + 11B2u + 9B3u, seen in infrared spectra alone; and 5Au, seen in neither.", "Only a few kinds of bond are examined in naming a mode's motion, so it may also stretch others.", "The lines are at their harmonic, transverse frequencies, and a negative one is imaginary. Stability away from Γ wasn't calculated. Intensities are areas, averaged over directions and for a mole of the formula as it's written. A relative one has the largest as 100, and is null where symmetry forbids the line. Brackets give the direction of the field that is absorbed. Only the main shares of the kinetic energy are given.", "The remaining notes are on the crystal's structure and ground state.", "The gap in r²SCAN is typically 20 to 30% too narrow, by our tests."], "caution": "Some of these results are doubtful; see the notes after them.", "values": {"infrared_active_lines": 28, "strongest_line_cm-1": null, "as_calculated_for_the_unstable_structure": {"strongest_line_cm-1": 502, "its_intensity_km_per_mol": 1513, "total_intensity_km_per_mol": 13503, "highest_polar_longitudinal_frequency_cm-1": 787, "lines": [{"frequency_cm-1": -143, "symmetry": "B1u (∥ c)", "relative_intensity": 26, "raman_active": false, "kinetic_energy": "O 63%, Ca 37%"}, {"frequency_cm-1": -126, "symmetry": "B2g", "relative_intensity": null, "raman_active": true, "kinetic_energy": "O 62%, Ca 38%"}, {"frequency_cm-1": -90, "symmetry": "B1u (∥ c)", "relative_intensity": 44, "raman_active": false, "kinetic_energy": "O 69%, Ca 31%"}, {"frequency_cm-1": -67, "symmetry": "Au", "relative_intensity": null, "raman_active": false, "kinetic_energy": "Ca 67%, O 32%"}, {"frequency_cm-1": -49, "symmetry": "B3g", "relative_intensity": null, "raman_active": true, "kinetic_energy": "Ca 58%, O 39%"}, {"frequency_cm-1": 95, "symmetry": "B3g", "relative_intensity": null, "raman_active": true, "kinetic_energy": "Ca 69%, O 28%"}, {"frequency_cm-1": 97, "symmetry": "B1g", "relative_intensity": null, "raman_active": true, "kinetic_energy": "Zr 58%, O 27%, Ca 16%"}, {"frequency_cm-1": 101, "symmetry": "B2g", "relative_intensity": null, "raman_active": true, "kinetic_energy": "Zr 60%, O 31%"}, {"frequency_cm-1": 144, "symmetry": "Ag", "relative_intensity": null, "raman_active": true, "kinetic_energy": "Ca 58%, Zr 31%"}, {"frequency_cm-1": 146, "symmetry": "B2g", "relative_intensity": null, "raman_active": true, "kinetic_energy": "O 93%"}, {"frequency_cm-1": 154, "symmetry": "B1g", "relative_intensity": null, "raman_active": true, "kinetic_energy": "Zr 60%, Ca 33%"}, {"frequency_cm-1": 156, "symmetry": "B2u (∥ b)", "relative_intensity": 1, "raman_active": false, "kinetic_energy": "Ca 73%, O 20%"}, {"frequency_cm-1": 167, "symmetry": "Au", "relative_intensity": null, "raman_active": false, "kinetic_energy": "O 70%, Zr 15%"}, {"frequency_cm-1": 172, "symmetry": "B1u (∥ c)", "relative_intensity": 5, "raman_active": false, "kinetic_energy": "O 66%, Ca 34%"}, {"frequency_cm-1": 181, "symmetry": "B1g", "relative_intensity": null, "raman_active": true, "kinetic_energy": "Ca 65%, Zr 31%"}, {"frequency_cm-1": 182, "symmetry": "Ag", "relative_intensity": null, "raman_active": true, "kinetic_energy": "Ca 59%, O 23%, Zr 18%"}, {"frequency_cm-1": 189, "symmetry": "B3u (∥ a)", "relative_intensity": 12, "raman_active": false, "kinetic_energy": "Ca 51%, Zr 35%"}, {"frequency_cm-1": 190, "symmetry": "B3g", "relative_intensity": null, "raman_active": true, "kinetic_energy": "O 63%, Zr 23%"}, {"frequency_cm-1": 191, "symmetry": "B2u (∥ b)", "relative_intensity": 30, "raman_active": false, "kinetic_energy": "Ca 52%, Zr 34%"}, {"frequency_cm-1": 191, "symmetry": "Ag", "relative_intensity": null, "raman_active": true, "kinetic_energy": "Zr 55%, O 32%"}, {"frequency_cm-1": 194, "symmetry": "B1u (∥ c)", "relative_intensity": 0, "raman_active": false, "kinetic_energy": "O 42%, Ca 42%, Zr 16%"}, {"frequency_cm-1": 211, "symmetry": "B3u (∥ a)", "relative_intensity": 50, "raman_active": false, "kinetic_energy": "Ca 61%, O 29%"}, {"frequency_cm-1": 214, "symmetry": "B2u (∥ b)", "relative_intensity": 1, "raman_active": false, "kinetic_energy": "Ca 54%, Zr 41%"}, {"frequency_cm-1": 220, "symmetry": "B1u (∥ c)", "relative_intensity": 2, "raman_active": false, "kinetic_energy": "O 70%, Ca 24%"}, {"frequency_cm-1": 225, "symmetry": "B1g", "relative_intensity": null, "raman_active": true, "kinetic_energy": "Ca 60%, O 21%, Zr 18%"}, {"frequency_cm-1": 229, "symmetry": "B2g", "relative_intensity": null, "raman_active": true, "kinetic_energy": "O 52%, Ca 45%"}, {"frequency_cm-1": 234, "symmetry": "B3u (∥ a)", "relative_intensity": 3, "raman_active": false, "kinetic_energy": "Ca 73%, Zr 15%"}, {"frequency_cm-1": 236, "symmetry": "B1u (∥ c)", "relative_intensity": 98, "raman_active": false, "kinetic_energy": "O 66%, Zr 30%"}, {"frequency_cm-1": 237, "symmetry": "B2g", "relative_intensity": null, "raman_active": true, "kinetic_energy": "O 65%, Zr 30%"}, {"frequency_cm-1": 240, "symmetry": "B3g", "relative_intensity": null, "raman_active": true, "kinetic_energy": "O 53%, Ca 28%, Zr 19%"}, {"frequency_cm-1": 242, "symmetry": "B1g", "relative_intensity": null, "raman_active": true, "kinetic_energy": "Ca 73%, O 20%"}, {"frequency_cm-1": 262, "symmetry": "Ag", "relative_intensity": null, "raman_active": true, "kinetic_energy": "Ca 84%, O 15%"}, {"frequency_cm-1": 267, "symmetry": "B2u (∥ b)", "relative_intensity": 69, "raman_active": false, "kinetic_energy": "Ca 63%, O 23%"}, {"frequency_cm-1": 268, "symmetry": "Au", "relative_intensity": null, "raman_active": false, "kinetic_energy": "O 84%"}, {"frequency_cm-1": 278, "symmetry": "B1g", "relative_intensity": null, "raman_active": true, "kinetic_energy": "O 41%, Ca 38%, Zr 21%"}, {"frequency_cm-1": 282, "symmetry": "B2u (∥ b)", "relative_intensity": 70, "raman_active": false, "kinetic_energy": "O 52%, Zr 47%"}, {"frequency_cm-1": 302, "symmetry": "B3u (∥ a)", "relative_intensity": 5, "raman_active": false, "kinetic_energy": "O 73%"}, {"frequency_cm-1": 305, "symmetry": "Au", "relative_intensity": null, "raman_active": false, "kinetic_energy": "O 57%, Zr 43%"}, {"frequency_cm-1": 312, "symmetry": "B3g", "relative_intensity": null, "raman_active": true, "kinetic_energy": "O 91%"}, {"frequency_cm-1": 316, "symmetry": "Ag", "relative_intensity": null, "raman_active": true, "kinetic_energy": "O 50%, Ca 40%"}, {"frequency_cm-1": 323, "symmetry": "B3u (∥ a)", "relative_intensity": 67, "raman_active": false, "kinetic_energy": "O 43%, Ca 42%, Zr 16%"}, {"frequency_cm-1": 345, "symmetry": "B2u (∥ b)", "relative_intensity": 23, "raman_active": false, "kinetic_energy": "O 88%"}, {"frequency_cm-1": 345, "symmetry": "Ag", "relative_intensity": null, "raman_active": true, "kinetic_energy": "O 42%, Ca 34%, Zr 24%"}, {"frequency_cm-1": 357, "symmetry": "Au", "relative_intensity": null, "raman_active": false, "kinetic_energy": "O 58%, Zr 35%"}, {"frequency_cm-1": 361, "symmetry": "B3u (∥ a)", "relative_intensity": 58, "raman_active": false, "kinetic_energy": "Zr 62%, O 23%, Ca 15%"}, {"frequency_cm-1": 378, "symmetry": "B1g", "relative_intensity": null, "raman_active": true, "kinetic_energy": "O 91%"}, {"frequency_cm-1": 382, "symmetry": "B2u (∥ b)", "relative_intensity": 40, "raman_active": false, "kinetic_energy": "O 80%, Ca 20%"}, {"frequency_cm-1": 387, "symmetry": "B3g", "relative_intensity": null, "raman_active": true, "kinetic_energy": "Zr 47%, O 32%, Ca 21%"}, {"frequency_cm-1": 391, "symmetry": "B3g", "relative_intensity": null, "raman_active": true, "kinetic_energy": "O 94%"}, {"frequency_cm-1": 404, "symmetry": "Ag", "relative_intensity": null, "raman_active": true, "kinetic_energy": "O 68%, Zr 26%"}, {"frequency_cm-1": 426, "symmetry": "B1g", "relative_intensity": null, "raman_active": true, "kinetic_energy": "O 98%"}, {"frequency_cm-1": 431, "symmetry": "Ag", "relative_intensity": null, "raman_active": true, "kinetic_energy": "O 94%"}, {"frequency_cm-1": 435, "symmetry": "B2u (∥ b)", "relative_intensity": 0, "raman_active": false, "kinetic_energy": "O 99%"}, {"frequency_cm-1": 448, "symmetry": "B3u (∥ a)", "relative_intensity": 0, "raman_active": false, "kinetic_energy": "O 90%"}, {"frequency_cm-1": 458, "symmetry": "Ag", "relative_intensity": null, "raman_active": true, "kinetic_energy": "O 77%, Zr 21%"}, {"frequency_cm-1": 470, "symmetry": "B1g", "relative_intensity": null, "raman_active": true, "kinetic_energy": "O 95%", "motion": "stretches Zr–O"}, {"frequency_cm-1": 490, "symmetry": "B3u (∥ a)", "relative_intensity": 98, "raman_active": false, "kinetic_energy": "O 95%", "motion": "stretches Zr–O"}, {"frequency_cm-1": 496, "symmetry": "B2g", "relative_intensity": null, "raman_active": true, "kinetic_energy": "O 98%", "motion": "stretches Zr–O"}, {"frequency_cm-1": 502, "symmetry": "B1u (∥ c)", "relative_intensity": 100, "raman_active": false, "kinetic_energy": "O 98%", "motion": "stretches Zr–O"}, {"frequency_cm-1": 524, "symmetry": "B2u (∥ b)", "relative_intensity": 1, "raman_active": false, "kinetic_energy": "O 95%", "motion": "stretches Zr–O"}, {"frequency_cm-1": 531, "symmetry": "B1g", "relative_intensity": null, "raman_active": true, "kinetic_energy": "O 98%", "motion": "stretches Zr–O"}, {"frequency_cm-1": 549, "symmetry": "B1g", "relative_intensity": null, "raman_active": true, "kinetic_energy": "O 98%", "motion": "stretches Zr–O"}, {"frequency_cm-1": 553, "symmetry": "B2u (∥ b)", "relative_intensity": 75, "raman_active": false, "kinetic_energy": "O 98%", "motion": "stretches Zr–O"}, {"frequency_cm-1": 579, "symmetry": "B2g", "relative_intensity": null, "raman_active": true, "kinetic_energy": "O 100%", "motion": "stretches Zr–O"}, {"frequency_cm-1": 581, "symmetry": "B1u (∥ c)", "relative_intensity": 11, "raman_active": false, "kinetic_energy": "O 100%", "motion": "stretches Zr–O"}, {"frequency_cm-1": 623, "symmetry": "Ag", "relative_intensity": null, "raman_active": true, "kinetic_energy": "O 88%", "motion": "stretches Zr–O"}, {"frequency_cm-1": 693, "symmetry": "B3u (∥ a)", "relative_intensity": 0, "raman_active": false, "kinetic_energy": "O 93%", "motion": "stretches Zr–O"}, {"frequency_cm-1": 784, "symmetry": "B2u (∥ b)", "relative_intensity": 0, "raman_active": false, "kinetic_energy": "O 100%", "motion": "stretches Zr–O"}, {"frequency_cm-1": 787, "symmetry": "B1g", "relative_intensity": null, "raman_active": true, "kinetic_energy": "O 100%", "motion": "stretches Zr–O"}]}}, "structure": {"cell": {"a": 19.847, "b": 5.753, "c": 5.738}, "sites": [["Ca", "4c", 0, 0.2217, 0.25], ["Ca", "8g", 0.1923, 0.2435, 0.25], ["Zr", "8g", 0.1014, 0.745, 0.25], ["O", "4c", 0, 0.6296, 0.25], ["O", "8e", 0.0763, 0, 0], ["O", "8e", 0.3726, 0, 0], ["O", "8g", 0.2008, 0.8529, 0.25]], "relaxed_in": "r²SCAN", "starting_structure": "a calculated one from the Materials Project"}, "ground_state": {"method": "r²SCAN", "program": "dft", "energy_above_hull_meV_per_atom": 61, "magnetic_order": "none"}, "notes_on_the_results": {"notes": ["The second strongest line, at 236 cm⁻¹, is 98% as strong as the strongest, so a small error could make them change places. No line or strength counts as a value, since the structure is unstable.", "The Born charges, as means over directions and each element's atoms, are 2.41 for Ca, 5.53 for Zr and −2.61 for O. A line's dipole needn't follow from the mean Born charges, since their principal values run from −4.48 to −1.68 for O.", "An imaginary frequency means that in r²SCAN the crystal would distort along that vibration. Moving the atoms along the vibration at 143i cm⁻¹ would lower the space group to Cmc2_1.", "The remaining notes are on the crystal's structure and ground state.", "Another structure of this formula, one built by analogy in space group Cmc2_1, lies 37 meV per atom below the crystal."]}, "run_times": {"this_property": ["r²SCAN DFPT Γ-point phonons, permittivity and Born charges with their ground state (24 atoms, 32 k-points, further k-points of its own for the field's response): 56 s on 16 vCPUs (AMD EPYC)."]}}